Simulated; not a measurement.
{"formula": "CeTb2YN4", "space_group": "P2/m", "property": "band gap", "method": {"name": "HSE06, without phonons or spin–orbit coupling", "program": "our DFT code", "known_error": "In our tests HSE06 left no gap in two magnets that are measured to have one of about 1 eV or more."}, "notes": ["The calculation keeps the crystal's symmetry, so it could miss a gap that needs orbitals or charges to order, or atoms to pair.", "The remaining notes are on the crystal's structure and ground state.", "Tb is calculated as trivalent, with its 4f electrons held in the core, so their moment and levels are left out. Its PAW file is pslibrary's, regenerated with an added f projector that was set by agreement with VASP.", "r²SCAN leaves the 4f electron of trivalent Ce at the Fermi level, which can make an insulator a metal. A partly filled 4f shell has several states in r²SCAN, and a calculation can end in one that is up to 0.1 eV per atom above the lowest.", "r²SCAN can give a metal moments that are too large, or that the real one lacks, and can choose the wrong order."], "caution": "Some of these results are doubtful; see the notes after them.", "structure": {"cell": {"a": 6.065, "b": 3.504, "c": 6.065, "beta": 109.34}, "sites": [["Ce", "1a", 0, 0, 0], ["Tb", "1f", 0, 0.5, 0.5], ["Tb", "1g", 0.5, 0, 0.5], ["Y", "1e", 0.5, 0.5, 0], ["N", "2m", 0.2504, 0, 0.7512], ["N", "2n", 0.2521, 0.5, 0.2513]], "relaxed_in": "r²SCAN", "starting_structure": "a calculated one from the Alexandria database"}, "values": {"band_gap_eV": 0.0, "sizes_of_the_largest_moments_within_atomic_spheres_μB": {"Ce": 0.1}}, "ground_state": {"method": "r²SCAN", "program": "our DFT code", "energy_above_hull_meV_per_atom": 10, "band_gap_eV": 0.0, "magnetic_order_without_the_4f_moments_of_Tb": "ferromagnetic", "kind_of_order_is_decided_in_this_method": false}, "notes_on_the_results": {"notes": ["Neither spin has a gap at the Fermi level in HSE06.", "The moments change markedly in HSE06: one on Ce is 0.10 μB, against 0.46 μB in r²SCAN.", "The remaining notes are on the crystal's structure and ground state.", "The magnetic order is undecided, since the lowest states are too close to rank with confidence."]}, "run_times": {"this_property": ["Our DFT code, HSE06 single point with band energies (8 atoms, 128 k-points, bands at 4 k-points, spin-polarised): 5.5 min on 16 vCPUs (Intel Xeon).", "Our DFT code, PBEsol+U single point, 3 runs (8 atoms, 16 k-points, spin-polarised): 9 to 47 s each on 4 vCPUs (Intel Xeon), summing to 83 s.", "Our DFT code, PBEsol+U search for the lowest filling of the orbitals (8 atoms, 16 k-points, spin-polarised, light settings): 29 s on 4 vCPUs (Intel Xeon).", "Our DFT code, HSE06 single point with band energies, with its SCF unconverged, 2 runs (8 atoms, 128 k-points, bands at 4 k-points, spin-polarised): 45 s to 2.8 min each on 16 vCPUs.", "Together these used 2.5 vCPU-hours."]}}